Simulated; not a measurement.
{"formula": "Ni3PdSe8", "space_group": "C2/m", "property": "band gap", "method": {"name": "HSE06, without phonons or spin–orbit coupling", "program": "dft", "known_error": "In our tests HSE06 closed several narrow gaps, of up to 0.3 eV, and an optical one of 0.75 eV. A zero can also be false where the real crystal has a lower symmetry."}, "notes": ["The calculation keeps the crystal's symmetry, so it could miss a gap that needs orbitals or charges to order, or atoms to pair."], "structure": {"cell": {"a": 12.271, "b": 7.11, "c": 6.733, "beta": 125.56}, "sites": [["Ni", "2a", 0, 0, 0], ["Ni", "4e", 0.25, 0.25, 0], ["Pd", "2b", 0, 0.5, 0], ["Se", "4i", 0.2384, 0, 0.2251], ["Se", "4i", 0.2523, 0, 0.7667], ["Se", "8j", 0.0125, 0.2401, 0.7673]], "relaxed_in": "r²SCAN+rVV10", "starting_structure": "a calculated one from the Alexandria database"}, "values": {"band_gap_eV": 0.0}, "ground_state": {"method": "r²SCAN+rVV10", "program": "dft", "energy_above_hull_meV_per_atom": 38, "band_gap_eV": 0.0, "magnetic_order": "none"}, "run_times": {"this_property": ["HSE06 single point with band energies (12 atoms, 4×4×4 k-mesh, bands at 3 k-points): 47 s on 16 vCPUs (AMD EPYC).", "HSE06 single point (12 atoms, 4×4×4 k-mesh): 31 s on 16 vCPUs (AMD EPYC).", "Together these used 21 vCPU-minutes."]}}